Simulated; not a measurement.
{"material": "amorphous Zr₅₀B₃₁Al₁₉", "nominal_atomic_percent": {"Al": 19.0, "B": 31.0, "Zr": 50.0}, "how_its_cells_were_made": "The learned potential PET-MAD-S 1.6 cooled 6 melts of about 100 atoms (starting temperature 3600 to 3900 K) at 99 to 110 K/ps, with its pressure corrected to DFT's, to 45% of their starting temperature, and then to 300 K in a few ps. VASP, in r²SCAN at one k-point, without spin, then relaxed each glass's atoms and volume at 0 K. So fast a quench leaves more disorder than a real glass has, and the composition may really crystallise or unmix.", "cell": "Number 5 of 6. One cell's values scatter about the glass's.", "atoms_in_the_cell": {"Al": 19, "B": 31, "Zr": 50}, "structure": {"method": "A learned potential's quench, relaxed in r²SCAN by VASP.", "cubic_cell_side_angstrom": 11.848, "positions_angstrom": {"Al": [[8.12, 5.14, 3.54], [10.74, 2.27, 9.49], [9.98, 9.95, 7.33], [7.56, 1.48, 9.92], [3.21, 8.19, 9.93], [4.07, 2.75, 3.57], [10.2, 0.83, 0.73], [6.14, 8.49, 1.57], [6.2, 6.57, 8.25], [8.04, 9.4, 9.24], [8.48, 6.18, 9.8], [10.51, 5.13, 4.43], [5.07, 6.02, 0.53], [0.09, 1.05, 2.66], [6.34, 11.05, 10.77], [5.97, 6.37, 2.91], [8.64, 3.47, 8.52], [9.87, 7.49, 7.92], [10.43, 8.33, 1.86]], "B": [[1.63, 10.71, 8.79], [2.53, 7.53, 4.98], [2.96, 10.9, 3.73], [10.25, 5.69, 11.25], [5.86, 0.43, 8.89], [5.08, 4.73, 8.08], [5.69, 0.11, 7.3], [1.42, 2.42, 7.14], [2.63, 10.32, 2.12], [4.98, 1.69, 1.55], [8.25, 2.61, 6.55], [2.83, 5.94, 0.64], [0.91, 4.07, 7.43], [1.53, 5.5, 8.3], [1.1, 3.46, 5.79], [4.4, 2.16, 5.68], [8.87, 1.59, 5.28], [2.34, 1.95, 11.49], [4.27, 3.41, 8.89], [8.94, 8.2, 6.1], [8.96, 9.85, 5.34], [1.31, 8.15, 5.94], [1.5, 6.73, 1.44], [2.86, 9.69, 8.39], [1.29, 11.08, 3.18], [1.12, 8.66, 11.01], [1.49, 5.02, 1.34], [0.57, 7.97, 0.73], [0.48, 10.05, 10.16], [5.9, 1.18, 2.91], [3.39, 6.15, 5.34]], "Zr": [[10.47, 8.15, 10.78], [0.86, 0.55, 10.46], [7.41, 1.07, 1.0], [4.43, 8.73, 4.0], [8.08, 0.21, 7.2], [2.19, 10.23, 6.06], [3.37, 3.68, 0.81], [8.1, 8.09, 3.76], [6.84, 8.86, 6.48], [1.84, 3.16, 9.43], [9.56, 2.6, 3.03], [1.01, 3.6, 3.39], [3.5, 7.42, 7.27], [3.18, 5.87, 3.05], [6.8, 2.69, 4.67], [2.67, 0.9, 1.76], [0.4, 10.43, 0.79], [6.37, 4.35, 10.31], [10.96, 8.22, 5.13], [6.34, 3.71, 1.78], [0.9, 5.86, 5.91], [5.14, 9.98, 8.37], [4.7, 1.67, 10.8], [3.32, 0.88, 7.9], [4.91, 11.8, 5.1], [7.59, 11.52, 3.98], [0.98, 6.11, 10.97], [3.07, 10.73, 10.83], [8.54, 5.53, 6.47], [8.11, 6.45, 0.77], [3.27, 4.04, 6.64], [0.11, 0.33, 7.71], [0.28, 3.09, 0.34], [3.69, 5.53, 9.89], [6.02, 2.55, 7.56], [1.95, 1.27, 5.08], [1.26, 8.61, 3.2], [9.88, 11.37, 10.14], [5.12, 11.03, 1.66], [10.72, 11.84, 5.17], [6.03, 8.05, 10.67], [10.15, 10.7, 2.99], [0.76, 8.25, 8.36], [11.07, 5.72, 1.72], [9.08, 3.56, 11.54], [8.42, 9.92, 0.6], [10.99, 5.11, 8.86], [10.7, 2.92, 6.41], [3.18, 8.29, 0.84], [5.68, 5.66, 5.55]]}}, "density": {"method": "The volume that VASP's r²SCAN gave after the learned potential's quench.", "known_error": "Against 31 measured amorphous metals it was 3% high on average, and its root-mean-square error in a change was 9%.", "g_per_cm3": 5.4}, "resistivity": {"method": "Calculated by the Kubo–Greenwood formula, in r²SCAN without spin, by our plane-wave PAW DFT code, at 500 eV on a shifted 3×3×3 mesh. The formula's delta function is broadened to a half-width of 0.1 eV at 1/e of its height. The conductivity is averaged over the axes. The structure is VASP's relaxed one, with no thermal motion, so the temperature enters only by the Fermi function. Spin–orbit coupling, localisation beyond the cell, and a real sample's impurities, voids and surfaces are left out.", "known_error": "It narrowly missed our bar on 93 measured amorphous metals with under 40% of Mn, Fe and Co. It was about 10% low on average, and the root-mean-square error of the logarithm was 26% (32% among films), against 53% for one constant. By a split made afterwards, the 71 that are based on transition metals give 21% against 28%, with 83% of clearly different pairs in the right order, where our bar is 85%. All ten that measure over 300 µΩ cm came out at 0.4 to 0.7 of that. Only one of the 93 held nitrogen, and none was a boride or phosphide of an early transition metal.", "cautions": ["Some of these results are doubtful; see the notes after them."], "at_300_k_microohm_cm": 219.0, "at_other_broadenings_microohm_cm": {"0.05 eV": 233.0, "0.2 eV": 207.0, "0.4 eV": 202.0}, "notes_on_the_results": {"cautions": ["In this cell, the program found no broadening at which the conductivity is level at 300 K.", "The ten checked alloys that were calculated at over 200 µΩ cm came out at 0.5 to 1.4 of their measured values, and mostly too low."]}}, "density_of_states": {"method": "Our sums over the same levels, in r²SCAN without spin, by our plane-wave PAW DFT code, each broadened by exp(−x²/s²) with s = 0.15 eV, and counting both spins.", "known_error": "It wasn't checked against measurements. A measured Sommerfeld coefficient is larger than the bare one, by the electrons' coupling to vibrations and spins.", "at_the_fermi_level_per_ev_and_atom": 0.55}, "run_times": ["r²SCAN ground state and Kubo–Greenwood sums in our DFT code (100 atoms): 131 s on 16 vCPUs (AMD EPYC)."]}